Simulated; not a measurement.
{"formula": "Li4MgGa", "space_group": "P6/mmm", "property": "optical response and colour of a metal", "method": {"name": "r²SCAN", "program": "dft", "known_error": "In our tests on 21 metals, its reflectance near 633 nm missed the measured one by 4 percentage points in the median, but by 19 to 28 in copper, TiN and AuAl₂, and in an earlier test by 38 in VN."}, "notes": ["The spectrum is that of independent particles, without local fields or spin–orbit coupling. The free electrons' damping isn't calculated, but taken as 0.1 eV. The transitions between bands are smeared by 0.1 eV, and their lifetimes, which would smooth peaks and dips, are left out.", "A reflectance is a flat surface's at normal incidence, and the colour is that of its mirror reflection in daylight. They and ε are means over polarisations. The film is free-standing and has that mean ε, and the sunlight is AM1.5G. The sphere is far smaller than the wavelength, and a value for a range is a mean over photon energy. The dip is the lowest clear local minimum from 390 to 750 nm, and its place is only rough.", "The lowest plasmon is taken as the first energy at which ε₁ rises through zero with an ε₂ under 2, or under 5 if that zero is sharp. The strongest peak of energy loss can lie far higher."], "values": {"unscreened_plasma_energy_of_free_electrons_eV": 5.41, "least_unscreened_plasma_energy_over_polarisations_eV": 4.97, "polarisation_of_plasmon_and_onset": "across c", "lowest_plasmon_eV": 2.98, "interband_onset_eV": null, "width_of_clear_window_above_plasmon_eV": 0.0, "reflectance_percent": {"450 nm": 53, "550 nm": 64, "633 nm": 70, "650 nm": 72}, "permittivity_at_633_nm": {"ε1": -11, "ε2": 10}, "dip_in_reflectance": {"wavelength_nm": 400, "reflectance_percent": 35}, "interband_ε2": {"0.5 eV": 22, "0.75 eV": 27, "1 eV": 27, "1.25 eV": 29, "1.5 eV": 23, "2 eV": 9.4, "3 eV": 4.1, "5 eV": 2.9}, "plasmonic_quality_−ε1/ε2_at_633_nm": 1.1, "colour_CIELAB": {"L*": 84, "a*": 0, "b*": 11, "C*": 11}, "sunlight_absorbed_by_an_opaque_piece_percent": 31, "daylight_through_a_10_nm_film_percent": 40, "width_of_hyperbolic_range_eV": 0.0, "absorption_of_a_small_sphere_in_water_um2_per_um3": {"400 to 700 nm": 33, "700 to 1350 nm": 4.1}, "mean_interband_ε2_from_800_to_2500_nm": 26}, "structure": {"cell": {"a": 4.602, "c": 5.603}, "sites": [["Li", "4h", "1/3", "2/3", 0.2757], ["Mg", "1a", 0, 0, 0], ["Ga", "1b", 0, 0, 0.5]], "relaxed_in": "r²SCAN", "starting_structure": "a calculated one from the Alexandria database"}, "ground_state": {"method": "r²SCAN", "program": "dft", "energy_above_hull_meV_per_atom": 2, "magnetic_order": "none"}, "notes_on_the_results": {"notes": ["The free electrons' plasma energy is 5.41 eV (5.6 across c and 5.0 along c). The plasmon is given for light polarised across c, where the crystal conducts best. With the transitions between bands, the lowest plasmon lies at 2.98 eV, where that polarisation's ε₁ rises through zero and ε₂, with the free electrons' part, is 3.7. With such a loss a zero counts only if its width is under a fifth of its energy, and this one's width is 0.54 eV. By axis, the lowest plasmons are: 2.98 eV across c and none under 8 eV (a zero at 0.83 eV is too damped) along c.", "Up to 8 eV, the mean ε₂ of the transitions between bands has local peaks of 30 at 1.2 eV and 12 at 3.6 eV. For light polarised across c, the ε₂ of the transitions between bands is already over 1 at 0.3 eV, the lowest energy that is looked at, so no onset is given. It is over 1 at the plasmon, so no clear window, in which it would stay under 1, opens there.", "At 633 nm, depending on the polarisation, it reflects 68% across c and 75% along c, a contrast of 7 points.", "Between 0.5 and 5 eV, a small sphere of it in water absorbs with its most prominent peak at 2.80 eV, where its cross-section for each volume is 48 μm² per μm³ and ε is −1.8 + 4.3i for the polarisation that absorbs most. By 5 eV that cross-section has risen further, to 190. The sphere's plasmon needs ε₁ near −3.5 and a small ε₂.", "From 2.99 eV to 3.62 eV, ε₁ is negative for one polarisation and positive for another, and that is the widest of several such stretches. But to count as hyperbolic it has to be larger in size than ε₂ in both, and no such range is 0.05 eV wide. Within that stretch it comes nearest at 3.24 eV, where ε is 4.2 + 5.7i across c and −5.4 + 6.0i along c."]}, "run_times": {"this_property": ["r²SCAN single point with independent-particle optics (6 atoms, 800 k-points, 50 bands, k·p interpolation between the k-points): 32 s on 4 vCPUs (Intel Xeon)."]}}